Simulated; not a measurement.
{"formula": "Ge2O3", "space_group": "R-3", "property": "phonon spectrum", "method": {"name": "harmonic phonons by finite displacements in r²SCAN+rVV10", "program": "The DFT code for the forces and phonopy 4.13 for the interpolation, with our own scripts for the force constants and sums", "known_error": "In our tests of r²SCAN on insulators without moments, the highest optical frequency at Γ, without any longitudinal shift, was typically 1.3% from the measured one (91 crystals) and the entropy at 298 K 1.2% (62), with nine in ten within about 6 and 4%, but one soft polar mode was 30% too low."}, "notes": ["The force constants are from frozen waves at 4 distinct wavevectors, on a superlattice that is at least 9 Å across.", "The LO–TO splitting is from Born charges and ε∞ found by perturbation theory with r²SCAN.", "The optical frequencies at Γ are without the shift of the longitudinal modes.", "The sums over the modes are given whether or not the crystal survives to each temperature, and leave out anharmonicity and thermal expansion.", "An instability between the calculated wavevectors could be missed, as could a weak one to a uniform strain.", "The Debye temperature is that of a Debye spectrum with the same mean frequency, and can lie far from the usual one, which rests on the sound waves.", "The dispersion's lines are in the reciprocal axes of the conventional cell, and run from Γ up to the wave that doubles the primitive cell. A point with * is interpolated, which is least sure for the lowest branches, and can make a real mode imaginary. At ζ = 0 the longitudinal modes have their shift for that direction. On a superlattice under 10 Å across, a low mode with * can be off by half or more, as one was in our test of HfVGe. Here the interpolation may well make the lowest modes too soft.", "Wavevectors q are in the reciprocal axes of the conventional cell.", "The remaining notes are on the crystal's structure and ground state.", "The gap in r²SCAN+rVV10 is typically 20 to 30% too narrow, by our tests."], "caution": "Some of these results are doubtful; see the notes after them.", "structure": {"cell": {"a": 4.837, "c": 19.571}, "sites": [["Ge", "6c", 0, 0, 0.1042], ["Ge", "6c", 0, 0, 0.3331], ["O", "18f", 0.0007, 0.3507, 0.053]], "relaxed_in": "r²SCAN+rVV10", "starting_structure": "a calculated one from the Open Quantum Materials Database"}, "values": {"has_imaginary_modes": false, "highest_frequency_cm-1": 736, "optical_frequencies_at_gamma_cm-1": [150, 150, 178, 211, 211, 236, 247, 266, 266, 347, 347, 381, 381, 400, 434, 470, 470, 489, 489, 564, 564, 587, 593, 658, 664, 664, 719], "highest_longitudinal_frequency_at_gamma_cm-1": 736, "frequencies_at_zone_boundary_cm-1": {"q = (0, 0, 3/2)": [23, 23, 42, 149, 149, 178, 211, 211, 236, 265, 265, 267, 347, 347, 381, 381, 394, 436, 474, 474, 489, 489, 564, 564, 593, 658, 663, 663, 721, 735], "q = (0, 1/2, 1)": [80, 119, 143, 151, 157, 162, 183, 216, 232, 254, 278, 282, 340, 345, 356, 373, 400, 453, 468, 487, 490, 525, 563, 578, 597, 599, 636, 703, 705, 719], "q = (1/2, 0, 1/2)": [82, 115, 143, 150, 156, 164, 187, 214, 229, 254, 279, 284, 335, 344, 358, 373, 396, 453, 468, 487, 490, 512, 564, 579, 592, 597, 668, 694, 703, 720]}, "dispersion_cm-1": {"(ζ, 0, 0)": {"ζ = 0": [0, 0, 0, 150, 150, 178, 211, 224, 236, 247, 266, 266, 347, 373, 381, 381, 399, 434, 470, 489, 489, 547, 564, 587, 593, 658, 664, 664, 704, 719], "ζ = 3/4*": [47, 83, 127, 151, 156, 166, 184, 219, 238, 247, 269, 273, 350, 363, 368, 387, 389, 428, 478, 490, 508, 533, 546, 573, 607, 611, 635, 686, 715, 723], "ζ = 3/2": [80, 119, 143, 151, 157, 162, 183, 216, 232, 254, 278, 282, 340, 345, 356, 373, 400, 453, 468, 487, 490, 525, 563, 578, 597, 599, 636, 703, 705, 719]}, "(ζ, ζ, 0)": {"ζ = 0": [0, 0, 0, 150, 150, 178, 211, 224, 236, 247, 266, 266, 347, 373, 381, 381, 399, 434, 470, 489, 489, 547, 564, 587, 593, 658, 664, 664, 704, 719], "ζ = 1/3*": [105, 106, 139, 142, 157, 190, 192, 195, 200, 270, 293, 294, 339, 340, 358, 360, 386, 465, 470, 471, 481, 546, 549, 554, 616, 618, 626, 702, 712, 713], "ζ = 1/2": [80, 119, 143, 151, 157, 162, 183, 216, 232, 254, 278, 282, 340, 345, 356, 373, 400, 453, 468, 487, 490, 525, 563, 578, 597, 599, 636, 703, 705, 719]}, "(0, 0, ζ)": {"ζ = 0": [0, 0, 0, 150, 150, 178, 211, 211, 236, 266, 266, 270, 347, 347, 381, 381, 400, 434, 470, 470, 489, 489, 564, 564, 593, 658, 664, 664, 719, 736], "ζ = 3/4*": [16, 16, 29, 150, 150, 178, 211, 211, 236, 266, 266, 269, 347, 347, 381, 381, 397, 435, 472, 472, 489, 489, 564, 564, 593, 658, 664, 664, 720, 736], "ζ = 3/2": [23, 23, 42, 149, 149, 178, 211, 211, 236, 265, 265, 267, 347, 347, 381, 381, 394, 436, 474, 474, 489, 489, 564, 564, 593, 658, 663, 663, 721, 735]}}, "density_of_states": {"bin_width_cm-1": 40, "percent_of_modes": [1, 3, 4, 9, 7, 7, 8, 2, 7, 10, 1, 6, 7, 5, 5, 6, 2, 7, 2]}, "mean_frequency_cm-1": 385, "mean_frequency_by_element_cm-1": {"Ge": 237, "O": 484}, "debye_temperature_of_the_mean_frequency_K": 739, "widest_gap_cm-1": 33, "branch_groups": [{"branches": 12, "range_cm-1": [0, 300], "kinetic_energy_percent": {"Ge": 75, "O": 25}}, {"branches": 5, "range_cm-1": [333, 400], "kinetic_energy_percent": {"O": 60, "Ge": 40}}, {"branches": 13, "range_cm-1": [427, 736], "kinetic_energy_percent": {"O": 92}}], "zero_point_energy_meV_per_atom": 71.7, "vibrational_free_energy_meV_per_atom": {"50 K": 71, "100 K": 70, "200 K": 62, "298 K": 48, "600 K": -32, "1000 K": -193}, "vibrational_entropy_J_per_K_mol_atoms": {"50 K": 1.1, "100 K": 4.0, "200 K": 11.1, "298 K": 17.6, "600 K": 32.3, "1000 K": 44.4}, "isochoric_heat_capacity_J_per_K_mol_atoms": {"50 K": 2.3, "100 K": 6.7, "200 K": 14.1, "298 K": 18.4, "600 K": 22.9, "1000 K": 24.2}, "isochoric_specific_heat_at_298_K_J_per_g_K": 0.476, "mean_on_site_force_constant_N_per_m": {"Ge": 321, "O": 246}, "rms_displacement_along_one_axis_at_298_K_Å": null, "rms_displacement_along_one_axis_at_0_K_Å": null, "rms_displacement_by_axis_at_298_K_Å": null}, "ground_state": {"method": "r²SCAN+rVV10", "program": "dft", "energy_above_hull_meV_per_atom": 105, "magnetic_order": "none"}, "notes_on_the_results": {"notes": ["No mode is imaginary at the wavevectors that were calculated. Between them the interpolation dips to 8i cm⁻¹ in a few modes, which is probably its own error. Calculated directly at q = (1/8, 0, 1/8), where it gave 5i, the lowest mode is 17 cm⁻¹.", "The zone's boundary is listed only where a wave doubles the cell. The softest mode there has 75% of its kinetic energy on Ge and 25% on O, and moves the atoms mostly perpendicular to c.", "The displacements are unsettled and may be far off, and the sums at 50 to 200 K are less sure than the rest, since they rest on the longest waves, which the interpolation makes too soft."]}, "run_times": {"this_property": ["r²SCAN+rVV10 single point (10 atoms, 200 k-points): 9 s on 4 vCPUs (AMD EPYC).", "r²SCAN+rVV10 single point, 63 runs: from 8 s (10 atoms, 200 k-points) to 79 s (80 atoms, 24 k-points) on 16 vCPUs (AMD EPYC), summing to 29 min.", "r²SCAN DFPT permittivity and Born charges with their ground state (10 atoms, 81 k-points, further k-points of its own for the field's response): 8 s on 16 vCPUs (AMD EPYC).", "phonopy, phonon spectrum and thermal properties from given force constants (10 atoms): 4 s on 4 vCPUs (AMD EPYC).", "phonopy, phonon density of states from given force constants (10 atoms): 3 s on 4 vCPUs (AMD EPYC).", "phonopy, phonon dispersion from given force constants (10 atoms): 2 s on 4 vCPUs (AMD EPYC).", "Together these used 7.7 vCPU-hours."]}}